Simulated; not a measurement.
{"formula": "Li2ThP2", "space_group": "P-3m1", "property": "lattice thermal conductivity", "of": {"temperature_K": 300}, "method": {"name": "the phonons' Boltzmann equation with three-phonon, four-phonon and isotope scattering, and wave-like tunnelling between branches, on forces from r²SCAN", "program": "The DFT code, phono3py 4.13 and FourPhonon 1.3, with our own scripts for the force constants", "known_error": "In our test of r²SCAN near 300 K on 44 crystals that are bonded in three dimensions, it lay typically 13% above single crystals' measured values and 50% above polycrystals', and one in ten was off by a factor of 2."}, "notes": ["The crystal is taken as perfectly ordered, and any mixing of its elements on one kind of site, as in a solid solution, would usually lower the conductivity, and greatly if their masses differ widely.", "The conductivity is a mean over directions, for the perfect lattice as it is at 0 K, whether or not that survives to this temperature.", "The force constants were fitted to the forces in 114 randomly displaced supercells, with Born charges found by perturbation theory with r²SCAN.", "The strongest bonds set the cubic forces' share, which says little of a loosely held atom.", "The carriers' medians are weighted by the heat that each mode carries, and that of the free path needn't be the product of the other two. These medians follow whichever modes still carry the heat, so more scattering can raise them.", "Branches are counted from the lowest at each wavevector.", "The phonons' mesh has 3,179 wavevectors, and a listed mode's share of the heat is that of all its equivalent wavevectors together. The modes nearest Γ also stand for the longer waves that the mesh misses, so their shares, and those of the lowest frequencies, depend on the mesh.", "Tunnelling between branches is in the conductivity, and is left out of the shares of the heat and of the medians.", "Wavevectors q are in the reciprocal axes of the conventional cell.", "The vibrations are calculated without spin–orbit coupling, which can shift them with such heavy atoms.", "The remaining notes are on the crystal's structure and ground state.", "The gap in r²SCAN is typically 20 to 30% too narrow, by our tests."], "structure": {"cell": {"a": 4.207, "c": 6.779}, "sites": [["Li", "2d", "1/3", "2/3", 0.3817], ["Th", "1a", 0, 0, 0], ["P", "2d", "1/3", "2/3", 0.7632]], "relaxed_in": "r²SCAN", "starting_structure": "a calculated one from the Open Quantum Materials Database"}, "values": {"conductivity_W_per_m_K": 7.5, "conductivity_by_axis_W_per_m_K": {"a": 8.6, "b": 8.6, "c": 5.3}, "isotopically_pure_conductivity_W_per_m_K": 7.5, "conductivity_in_100_nm_grains_W_per_m_K": 4.1, "conductivity_by_axis_within_one_100_nm_grain_W_per_m_K": {"a": 5.2, "b": 5.2, "c": 2.0}, "frequency_below_which_heat_is_carried_in_100_nm_grains_cm-1": {"50%": 76, "90%": 219}, "percent_of_heat_by_the_lowest_three_branches_in_100_nm_grains": 78, "lattice_thermal_diffusivity_mm2_per_s": 4.2, "isochoric_heat_capacity_MJ_per_m3_K": 1.76, "heat_carriers": {"median_free_path_nm": 60, "median_speed_km_per_s": 2.6, "median_lifetime_ps": 20, "percent_of_heat_capacity_that_carries_half_the_heat": 0.86}, "frequency_below_which_heat_is_carried_cm-1": {"50%": 49, "90%": 194}, "percent_of_heat_by_frequency_cm-1": {"0 to 25": 24, "25 to 50": 26, "50 to 75": 18, "75 to 100": 14, "100 to 125": 6, "125 to 150": 0, "150 to 175": 0, "175 to 200": 3, "200 to 225": 4, "over 225": 5}, "percent_of_heat_by_branch": {"1": 24, "2": 28, "3": 36, "4": 3, "5": 2, "6": 2, "7 to 15": 5}, "modes_that_carry_the_most_heat": [{"branch": 3, "at": "q = (0, 0, 1/11)", "equivalent_wavevectors": 2, "frequency_cm-1": 20, "speed_km_per_s": 4.4, "lifetime_ps": 460, "percent_of_heat": 5.3}, {"branch": 2, "at": "q = (1/17, 0, 1/11)", "equivalent_wavevectors": 6, "frequency_cm-1": 20, "speed_km_per_s": 2.8, "lifetime_ps": 310, "percent_of_heat": 4.0}, {"branch": 1, "at": "q = (1/17, 0, 1/11)", "equivalent_wavevectors": 6, "frequency_cm-1": 19, "speed_km_per_s": 2.7, "lifetime_ps": 340, "percent_of_heat": 3.9}, {"branch": 3, "at": "q = (1/17, 0, 0)", "equivalent_wavevectors": 6, "frequency_cm-1": 27, "speed_km_per_s": 4.9, "lifetime_ps": 81, "percent_of_heat": 3.9}, {"branch": 1, "at": "q = (1/17, 0, 0)", "equivalent_wavevectors": 6, "frequency_cm-1": 15, "speed_km_per_s": 2.8, "lifetime_ps": 220, "percent_of_heat": 3.3}, {"branch": 2, "at": "q = (1/17, 0, 0)", "equivalent_wavevectors": 6, "frequency_cm-1": 17, "speed_km_per_s": 3.1, "lifetime_ps": 150, "percent_of_heat": 2.7}, {"branch": 1, "at": "q = (0, 1/17, 1/11)", "equivalent_wavevectors": 6, "frequency_cm-1": 19, "speed_km_per_s": 2.8, "lifetime_ps": 160, "percent_of_heat": 2.0}, {"branch": 3, "at": "q = (1/17, 1/17, 1/11)", "equivalent_wavevectors": 12, "frequency_cm-1": 49, "speed_km_per_s": 4.4, "lifetime_ps": 30, "percent_of_heat": 1.6}], "heat_capacity_weighted_anharmonic_linewidth_percent_of_frequency": 1.7, "cubic_forces_at_classical_thermal_displacements_percent_of_harmonic": 18, "four_phonon_percent_of_heat_carrying_phonons_scattering": 4, "tunnelling_percent_of_conductivity": 2}, "ground_state": {"method": "r²SCAN", "program": "dft", "energy_above_hull_meV_per_atom": 0, "magnetic_order": "none"}, "notes_on_the_results": {"notes": ["The conductivity would be 5% higher without four-phonon scattering, and 3% lower in the relaxation-time approximation.", "Our own correction for the longest sound waves, which phono3py's mesh samples poorly, gives 12% of the conductivity.", "The grains' walls are taken to scatter every phonon. The conductivity in grains includes 0.13 W/(m K) of tunnelling, which was calculated again with the walls' scattering added to the modes' widths. The values by axis within one grain include tunnelling.", "By the fitted force constants, the lowest optical mode at Γ is 157 cm⁻¹, moving the atoms mostly perpendicular to c, with 56% of its kinetic energy on P, 24% on Th and 19% on Li; and the lowest mode of the waves that double the cell, at A, is 42 cm⁻¹, moving the atoms mostly perpendicular to c, with 86% of its kinetic energy on Th and 13% on P. A mode can be low because its atoms are heavy, so these shares needn't show which atom is held most loosely.", "A separate calculation of its harmonic spectrum, by frozen waves, found no imaginary mode at its own wavevectors."]}, "run_times": {"this_property": ["Drawing of randomly displaced supercells: 1 s on 4 vCPUs (AMD EPYC).", "r²SCAN single point, 112 runs: from 4 s (20 atoms, 2×2×2 k-mesh) to 12 s (30 atoms, 12 k-points) on 4 vCPUs (AMD EPYC), summing to 16 min.", "r²SCAN single point, 6 runs (30 atoms): from 6 s (3×3×3 k-mesh) to 16 s (36 k-points) on 16 vCPUs, summing to 70 s.", "r²SCAN DFPT permittivity and Born charges with their ground state (5 atoms, 196 k-points, 700-point k-mesh for the density and further k-points of its own for the field's response): 21 s on 4 vCPUs (AMD EPYC).", "phono3py and FourPhonon, phonon Boltzmann transport with three-phonon scattering and randomly sampled four-phonon processes, after a fit of force constants to given forces (5 atoms, 3,179 three-phonon q-points): 3.8 min on 16 vCPUs (AMD EPYC).", "Together these used 2.4 vCPU-hours."]}}